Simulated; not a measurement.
{"formula": "Rb2NaNiF6", "space_group": "I4/mmm", "property": "quasiparticle band gap", "method": {"name": "G₀W₀ from r²SCAN, without phonons or spin–orbit coupling, but for the values that name the coupling", "program": "VASP 6.6.1", "known_error": "In our tests on 16 magnetic insulators of 3d metals, G₀W₀ from r²SCAN missed the measured gap, mostly an optical one, by 0.35 eV on average and by 1.1 at worst, and was usually too narrow."}, "notes": ["The d orbitals of Ni are filled as in the ground state, but neither r²SCAN nor G₀W₀ has a U.", "Excitations within a partly filled d shell can absorb light far below this gap.", "VASP gives the quasiparticle levels, in the ground state's magnetic order, and our own scripts extrapolate them in k-points and basis and interpolate them between k-points.", "Coordinates of k are in the reciprocal axes of the conventional cell.", "The remaining notes are on the crystal's structure and ground state.", "r²SCAN+U can choose the wrong magnetic order, or give one to a crystal that really has none.", "With a U, an order of the d orbitals can distort a crystal far more than it really does."], "caution": "Some of these results are doubtful; see the notes after them.", "values": {"band_gap_eV": 3.78, "gap_type": "direct, or nearly so", "valence_top_at": "zone-boundary point k = (0, 0, 1)", "conduction_bottom_at": "zone-boundary point k = (0, 0, 1)", "least_direct_gap_eV": 3.78, "numerical_error_eV": 0.26, "band_gap_with_spin_orbit_eV": 3.78, "band_gap_in_r²SCAN_eV": 0.53, "distance_between_the_two_spins'_valence_tops_eV": 0.26, "distance_between_the_two_spins'_conduction_bottoms_eV": 1.02, "quasiparticle_weight_at_valence_top": 0.73, "quasiparticle_weight_at_conduction_bottom": 0.71}, "structure": {"cell": {"a": 5.941, "c": 8.189}, "sites": [["Rb", "4d", 0, 0.5, 0.25], ["Na", "2a", 0, 0, 0], ["Ni", "2b", 0, 0, 0.5], ["F", "4e", 0, 0, 0.2813], ["F", "8h", 0.2702, 0.2702, 0]], "relaxed_in": "r²SCAN+U (U = 2.4 eV on Ni)", "starting_structure": "a calculated one from the Materials Project"}, "ground_state": {"method": "r²SCAN+U", "program": "our DFT code", "energy_above_hull_meV_per_atom": 0, "band_gap_eV": 0.98, "magnetic_order": "ferromagnetic", "kind_of_order_is_decided_in_this_method": false}, "notes_on_the_results": {"notes": ["Both edges belong to the majority spin.", "Other k-points, in another valley or along a flat band, lie so near an edge in energy that whether the gap is direct is too close to tell.", "The valence top of the majority spin lies 0.26 eV above the other spin's, and the conduction bottom of the majority spin lies 1.02 eV below the other spin's. The two bottoms lie 1.46 eV apart in r²SCAN+U and 1.08 eV apart in r²SCAN.", "By their charge within the atoms' spheres, the states at the top are 49% Ni d and 45% F p, and those at the bottom 62% Ni d and 26% F p. Those at the other spin's bottom are 70% Ni d and 19% F p. In these runs r²SCAN's own gap is 0.53 eV. The electrons' permittivity ε∞, in the RPA on r²SCAN's orbitals, is 2.2 on the finest mesh, and 2.4 on the one before. The quasiparticles' weights Z are 0.73 at the top and 0.71 at the bottom.", "Convergence: meshes of 4 and 8 k-points, with the screening and the empty bands cut off at 100 eV, put the two edge states 3.85 eV apart. Extrapolating the mesh changes that by −0.03 eV, and extrapolating the basis by −0.04 eV. These steps are numerical, and only their sum is G₀W₀'s gap. The basis's effect was found on a coarse mesh, with cutoffs of up to 380 eV, and carried to these states by a fit on their orbitals. The gap's numerical error is about ±0.26 eV, mostly from the basis. The error of the conduction bottoms' distance is about ±0.21 eV.", "With spin–orbit coupling and the spins along c, the gap is 3.78 eV and the two spins' conduction bottoms lie 1.00 eV apart. The shifts are those of like states in self-consistent r²SCAN+U, at the edges' k-points and others near them in energy. That run has a U of 4 eV, starts from the collinear filling of the d orbitals, and tries no other.", "The remaining notes are on the crystal's structure and ground state.", "The crystal's relaxation began in space group Fm-3m with 10 atoms in the primitive cell, and didn't keep that symmetry.", "The magnetic order is undecided, since the lowest states are too close to rank with confidence.", "The gap depends on the order: in r²SCAN+U and on the same k-points, another state, with opposed spins and no net moment, has a gap that is 0.23 eV wider."]}, "run_times": {"this_property": ["VASP, G₀W₀@r²SCAN quasiparticle energies with ground states in r²SCAN+U and r²SCAN, 3 runs (10 atoms, 368 bands, 100 eV screening cutoff, spin-polarised): from 3.7 min (4 k-points) to 5.3 min (2×2×2 k-mesh) on 16 vCPUs, summing to 14 min.", "VASP, G₀W₀@r²SCAN quasiparticle energies with ground states in r²SCAN+U and r²SCAN, 2 runs (10 atoms, 4 k-points, spin-polarised): 14 min (1,408 bands, 260 eV screening cutoff) and 55 min (2,464 bands, 380 eV screening cutoff) on 32 vCPUs (Intel Xeon).", "VASP, r²SCAN+U band energies with and without spin–orbit coupling, including ground states in r²SCAN+U and r²SCAN (10 atoms, 4 k-points, spin-polarised): 6.8 min on 16 vCPUs (AMD EPYC).", "Together these used 42 vCPU-hours."]}}